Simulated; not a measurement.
{"formula": "Ca2Cu(Te2O4F2)(TeO3)2", "space_group": "P-1", "property": "magnetic ground state among collinear orders", "method": {"name": "r²SCAN+U (U = 3 eV on Cu)", "program": "dft", "known_error": "It can choose the wrong order, or give one to a crystal that really has none, and on three antiferromagnets of divalent Cu in our tests, r²SCAN with a U made the strongest coupling 1.3 to 1.9 times the measured one. Its competing phases and elements may have used any of our builds. Put on one zero, their energies agreed within 0.13 meV per atom in nine of ten, but about one magnetic run in fifty ended in another state."}, "notes": ["The moments are spins alone, and a site's is that within a sphere whose radius is about 0.4 of its atom's shortest bond.", "A label such as O1 counts that element's sites, in the structure's order.", "The values with spin–orbit coupling rest on a further run, with no atom moved and the spins started along c. All the others leave it out.", "In our tests on ten oxides and oxychlorides of divalent Cu, the gap in r²SCAN with a U missed measured ones by 0.4 eV on average, and was from 1.0 too narrow to 0.4 too wide."], "caution": "Some of these results are doubtful; see the notes after them.", "values": {"magnetic_order": "antiferromagnetic", "kind_of_order_is_decided_in_this_method": true, "net_moment_μB_per_formula_unit": 0.0, "site_moments_μB": {"Cu": [0.7, -0.7], "O1": [0.06, -0.06], "O4": [0.07, -0.07]}, "with_spin_orbit": {"sizes_of_spin_moments_μB": {"Cu": 0.69}}, "without_it_on_the_same_k_points": {"sizes_of_spin_moments_μB": {"Cu": 0.7}}, "list_of_orders": [{"order": "the ground state's order (spins opposed in all of the Cu–Cu pairs at 5.37 Å, none at 7.25 Å and all at 9.09 Å)", "energy_meV_per_magnetic_atom": -1.9}, {"order": "spins opposed in all of the Cu–Cu pairs at 5.37 Å, all at 7.25 Å and all at 9.09 Å", "energy_meV_per_magnetic_atom": -1.9}, {"order": "spins opposed in all of the Cu–Cu pairs at 5.37 Å, all at 7.25 Å and none at 9.09 Å", "energy_meV_per_magnetic_atom": -1.9}, {"order": "spins opposed in all of the Cu–Cu pairs at 5.37 Å, none at 7.25 Å and none at 9.09 Å", "energy_meV_per_magnetic_atom": -1.9}, {"order": "parallel spins", "energy_meV_per_magnetic_atom": 0}]}, "structure": {"cell": {"a": 5.374, "b": 7.245, "c": 9.089, "alpha": 66.74, "beta": 77.46, "gamma": 75.79}, "sites": [["Ca", "2i", 0.1852, 0.0946, 0.5881], ["Cu", "1a", 0, 0, 0], ["Te", "2i", 0.3495, 0.5412, 0.6596], ["Te", "2i", 0.3854, 0.169, 0.1246], ["O", "2i", 0.1065, 0.0296, 0.1784], ["O", "2i", 0.1615, 0.7897, 0.5537], ["O", "2i", 0.3241, 0.3999, 0.526], ["O", "2i", 0.3365, 0.0511, 0.8742], ["O", "2i", 0.4299, 0.1495, 0.3273], ["F", "2i", -0.0155, 0.5507, 0.2073]], "relaxed_in": "r²SCAN+U (U = 3 eV on Cu)", "starting_structure": "a calculated one from the Open Quantum Materials Database"}, "ground_state": {"method": "r²SCAN+U", "program": "dft", "energy_above_hull_meV_per_atom": 44}, "notes_on_the_results": {"notes": ["By their coarse meshes of k-points, the list's energies can be several meV off.", "The crystal's relaxation moved far from the starting structure.", "Spins are opposed in all of the Cu–Cu pairs at 5.37 Å and in none at 7.25 Å. The spins form alternating (101) layers, 4.7 Å apart.", "This is the lowest state found from nine collinear starts. The list's distances and energies, per Cu, are from rougher runs with fewer k-points, on the structure relaxed from parallel spins. With the full k-points, and relaxed only where that promised a gain, this state lies 1.9 meV per Cu below parallel spins. Relaxing this order promised next to no gain, so its structure is the one to which the parallel start relaxed. The list leaves out further states, from 0.0 up.", "The electrons with a U may settle in several states, and this is the lowest that a search found in this cell."]}}